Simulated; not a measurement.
{"reaction": "[Zr(OH)₄(H₂O)₂] + C₂H₈O₇P₂ ⇌ [Zr(C₂H₅O₇P₂)(OH)(H₂O)₄] + H₂O", "what": "Exchange of hydroxide, oxide or water for C₂H₈O₇P₂, to give Zr(IV) with 1 × 1-hydroxyethane-1,1-diphosphonate, at a net charge of 0", "ligand": {"name": "1-hydroxyethane-1,1-diphosphonate", "as_a_neutral_molecule": "C₂H₈O₇P₂", "SMILES_without_its_movable_protons,_and_with_its_donors_numbered": "[O-:1]P([O-:2])(=[O:3])C(C)([O-:7])P([O-:4])([O-:5])=[O:6]"}, "about": "An equilibrium in water at 25 °C and infinite dilution, of the sort that decides what wet etches, cleans and polishes dissolve and keep in solution. A complex here has one central atom, and is given in its lowest form found, with whatever number of bound waters that has. Ions and ligands are crossed to fill series, so many of these species would really precipitate, polymerise or react further, or form too slowly to be seen, and none of that is considered.", "series": ["Exchange of hydroxide, oxide or water for C₂H₈O₇P₂, to give M(IV) with 1 × 1-hydroxyethane-1,1-diphosphonate, at a net charge of 0", "Exchange of hydroxide, oxide or water for L, with a charge of 0, to give Zr(IV) with 1 × L, at a net charge of 0", "Exchange of hydroxide, oxide or water for C₂H₈O₇P₂, to give Zr(IV) with n × 1-hydroxyethane-1,1-diphosphonate, at a net charge of 0", "Exchange of hydroxide, oxide or water for C₂H₈O₇P₂, to give Zr(IV) with 1 × 1-hydroxyethane-1,1-diphosphonate, at a net charge of q"], "method": {"solvent": "There are two models of the water, both inside a continuum. The fuller one gives each solute 12 explicit outer waters, beyond any that are bound to its centre. The other has no outer waters. The continuum has no hydrogen bonds, and hydrates small or highly charged ions too weakly, so without outer waters a reaction that neutralises charge is often too favourable by many powers of ten.", "structures": "The learned potential OrbMol-v2, with a cheap continuum and corrections from DFT, searched the number of bound waters, the donors, the protons' places, the shape and the conformation. The lowest forms were then relaxed in B3LYP-D4 by PySCF, in C-PCM water with SMD's radii, with def2-SVP on H to F, def2-TZVP on heavier atoms (less the main groups' f functions), and diffuse functions on N, chalcogens and halogens. They were ranked by their free energy in ωB97M-V, the main method, less 8 kJ/mol for each bound water, which is our estimate of its gain from outer waters. The lowest was given outer waters, as were any close second and any likely form with one or two more bound waters, which may last only among outer ones. The lowest of those was then taken, by that method and the potential's vibrations, or by DFT's own where those were in doubt. It's used in every method. The model with no outer waters uses the form from which that cluster was begun, which needn't be its own lowest. Except under its clusters, a species is described below as it is with no outer waters.", "outer_waters": "The learned potential searched about 250 arrangements of the outer waters on that form, and B3LYP-D4 relaxed the whole of the likeliest cluster in which the solute keeps its protons and ligands. Its vibrations are from one-sided differences of DFT's forces, less the potential's estimate of their anharmonic error. A solute X has the chemical potential of X(H₂O)₁₂, less that of (H₂O)₁₂ at a twelfth of the liquid's concentration. One minimum so stands for the liquid's many arrangements. Bound waters may come off as it relaxes, which leaves more than 12 outer ones, and those further ones are subtracted at water's own chemical potential. The solute's conformation isn't searched again among the waters, so it may keep an inner hydrogen bond that they would really open. A free ligand, or an ion with only water's ligands, usually has the mean of two or three independent searches. Any CCSD(T) value with outer waters is ωB97M-V's, plus what CCSD(T) changes in the reaction without them, in which each proton is for this counted as H₃O⁺ less H₂O. There is none if a species has another form among the waters.", "free_energies": "All methods share the terms for nuclear motion: a rigid rotor with B3LYP-D4's unscaled harmonic vibrations, from differences of its forces, with Grimme's free-rotor entropy for modes under about 100 cm⁻¹. Small imaginary wavenumbers, which waters' nearly free turns often give, count as real. The terms include the spin's multiplicity and the symmetry number, which for a complex and its clusters is that of its donors on the nearest ideal polyhedron, halved if it's chiral and its ligand isn't. A linear complex has the whole molecule's, if that is larger. Other forms, conformers and orbital degeneracy aren't counted. Solutes are at 1 mol/L, and water is the pure liquid.", "stand_ins": "So it searched again, with a closed-shell element standing in for the centre, for the outer waters of [Zr(OH)₄(H₂O)₂], and for the outer waters of [Zr(C₂H₅O₇P₂)(OH)(H₂O)₄]. DFT relaxed both results with the real element, and the second was taken if it was clearly lower or a new form.", "open_forms": "Where one of the free ligand's lowest forms was closed by a hydrogen bond from an acidic OH, its open conformers were searched too, and the lowest was also given outer waters, unless it lay far higher.", "energies": "Final energies are single points by PySCF, in the def2-TZVPD basis with density fitting, in SMD's continuum of water at 25 °C, with SMD18's radii for Br and I and at least 2 Å for each metal. Elements past Kr have def2's scalar-relativistic core potentials, and there is no other relativity, no spin–orbit coupling and no counterpoise correction. The second continuum is C-PCM, with 1.2 times the van der Waals radii (1.32 Å for H, and at least 2.4 Å for metals) and no surface tensions. The values in a vacuum are on the same structures. There most ions with two or more negative charges don't bind their last electrons, which only the basis holds in. ", "water": "With outer waters, a water molecule's chemical potential is the step from (H₂O)₁₂ to (H₂O)₁₃, by the means of about 16 searches of each. Without them, it's that of one molecule in the continuum, at 55.34 mol/L.", "properties": "Charges, spins and Wiberg's bond orders are of ωB97M-V's orbitals in SMD, in intrinsic atomic orbitals that are built on the free atoms' Hartree–Fock orbitals. The frontier levels are that calculation's too, where the lowest empty one is often a diffuse state, and the dipole is about the centre of mass.", "tests": "Of 464 species that were searched again with twice the starts, 13 came out over 14 kJ/mol lower with outer waters, which is 2.5 powers of ten in a constant, and 13 as much higher. The largest fall was 25 kJ/mol. Of 925 searches of outer waters on ions that had several, 1 ended over 25 kJ/mol above their middle one, or the lower of two. Such a stray is left out, but wouldn't be noticed in a complex with a ligand, which nearly always has only one. In 189 reactions with no outer waters, ωB97M-V/def2-QZVPPD was 2.9 kJ/mol from the main method on average (4.2% of their free energies' mean size). In 189 reactions with no outer waters, ωB97M-V by Psi4 was 0.9 kJ/mol from the main method on average (1.3% of their free energies' mean size).", "runs": "The runs below include those on rival forms, whose warnings needn't apply to the forms that are used."}, "results": [{"model": "with 12 outer waters", "equation": "[Zr(OH)₄(H₂O)₂] + C₂H₈O₇P₂ ⇌ [Zr(C₂H₅O₇P₂)(OH)(H₂O)₄] + H₂O", "known_error": "We found too few measured constants of this sort to check it. As a rough guide, this is the check of our binding constants. Against 553 binding constants that were measured, or follow from measured constants, ωB97M-V's values with 12 outer waters were 2.5 powers of ten off on average (50% of their mean size), with a mean error of +1.8.", "scatter": "Independent searches of one solute's outer waters scatter by about 6 kJ/mol, which here is a standard deviation of about 1.3 in the value.", "log₁₀ K of exchange": {"ωB97M-V": 17.2, "PBE0-D3(BJ)": 13.1, "r²SCAN-D4": 12.7}, "agreement": "The 3 methods agree in sign, and span 4.5, or 26% of ωB97M-V's value. They share the structures and the model of the water, whose errors aren't in that spread."}, {"model": "with no outer waters", "equation": "[Zr(OH)₄(H₂O)₂] + C₂H₈O₇P₂ ⇌ [Zr(C₂H₅O₇P₂)(OH)(H₂O)₄] + H₂O", "known_error": "We found too few measured constants of this sort to check it. As a rough guide, this is the check of our binding constants. Against 553 binding constants that were measured, or follow from measured constants, ωB97M-V's values with no outer waters were 9.3 powers of ten off on average (185% of their mean size), with a mean error of +9.3.", "log₁₀ K of exchange": {"ωB97M-V": 19.1, "PBE0-D3(BJ)": 17.3, "r²SCAN-D4": 18.0, "LC-ωPBE-D3(BJ)": 19.4}, "agreement": "The 4 methods agree in sign, and span 2.1, or 11% of ωB97M-V's value. They share the structures and the model of the water, whose errors aren't in that spread.", "in_another_continuum": {"ωB97M-V in C-PCM": 17.4}}], "free_energy's_parts_kJ_per_mol": {"ωB97M-V energy in a vacuum": -95.9, "ωB97M-V SMD solvation": -72.1, "B3LYP-D4 nuclear motion, with spin and symmetry": 59.0, "total with no outer waters": -109.0, "ωB97M-V change to the model with outer waters": 10.8, "total with 12 outer waters": -98.2}, "species": [{"species": "[Zr(OH)₄(H₂O)₂]", "spin": "singlet", "coordination_number": 6, "shape": "distorted octahedral", "opposite_each_other": ["H₂O and OH", "H₂O and OH", "OH and OH"], "bonds_to_the_centre": [{"donor": "OH", "B3LYP-D4_lengths_Å": [2.015, 2.015, 2.033, 2.061], "ωB97M-V_bond_orders": [0.83, 0.83, 0.79, 0.7]}, {"donor": "H₂O", "B3LYP-D4_lengths_Å": [2.362, 2.386], "ωB97M-V_bond_orders": [0.27, 0.25]}], "ωB97M-V_charges_e": {"Zr": 1.71, "H₂O, on average": 0.15, "OH, on average": -0.51}, "most_positive_proton": {"on": "O", "ωB97M-V_charge_e": 0.434, "B3LYP-D4_bond_length_Å": 0.97}, "ωB97M-V_levels_eV": {"highest filled": -10.62, "lowest empty": 0.563}, "ωB97M-V_dipole_D": 12.21, "ωB97M-V_SMD_solvation_energy_kJ_per_mol": -176.8, "B3LYP-D4_zero_point_energy_kJ_per_mol": 250.1, "symmetry_number": 2, "searched": {"relaxations by the learned potential": 264, "constitutions ranked by DFT": 14, "forms that DFT began to relax": 6}, "other_forms": [{"form": "[Zr(OH)₄(H₂O)]", "spin": "singlet", "shape": "trigonal bipyramidal", "donors": {"OH": 4, "H₂O": 1}, "free_energy_above_it_with_no_outer_waters_kJ_per_mol": {"ωB97M-V": 7.4, "PBE0-D3(BJ)": 0.7, "r²SCAN-D4": 7.3, "LC-ωPBE-D3(BJ)": 3.1}}, {"form": "[Zr(OH)₄(H₂O)₃]", "spin": "singlet", "shape": "capped octahedral", "donors": {"H₂O": 3, "OH": 4}, "free_energy_above_it_with_no_outer_waters_kJ_per_mol": {"ωB97M-V": 27.1, "PBE0-D3(BJ)": 32.0, "r²SCAN-D4": 24.3, "LC-ωPBE-D3(BJ)": 34.2}}], "its_clusters_with_outer_waters": [{"hydrogen_bonds_given_to_the_outer_waters": 7, "hydrogen_bonds_taken_from_them": 5, "ωB97M-V_charge_on_them_e": 0.01, "B3LYP-D4_bonds_to_the_centre_Å": {"OH": [2.018, 2.043, 2.054, 2.1], "H₂O": [2.294, 2.315]}, "ωB97M-V_chemical_potential_less_that_with_no_outer_waters_kJ_per_mol": -18.4}, {"hydrogen_bonds_given_to_the_outer_waters": 7, "hydrogen_bonds_taken_from_them": 4, "ωB97M-V_charge_on_them_e": 0.1, "B3LYP-D4_bonds_to_the_centre_Å": {"OH": [2.018, 2.028, 2.04, 2.074], "H₂O": [2.307, 2.366]}, "ωB97M-V_chemical_potential_less_that_with_no_outer_waters_kJ_per_mol": -4.7}, {"hydrogen_bonds_given_to_the_outer_waters": 8, "hydrogen_bonds_taken_from_them": 7, "ωB97M-V_charge_on_them_e": -0.05, "B3LYP-D4_bonds_to_the_centre_Å": {"OH": [2.003, 2.031, 2.077, 2.115], "H₂O": [2.304, 2.339]}, "ωB97M-V_chemical_potential_less_that_with_no_outer_waters_kJ_per_mol": -9.5}]}, {"species": "C₂H₈O₇P₂", "spin": "singlet", "the_ligands'_movable_protons_are_on": {"phosphoryl O": 4, "alcohol O": 1}, "conformation": "closed by a hydrogen bond from an acidic OH to another of its oxygens", "most_positive_proton": {"on": "O", "ωB97M-V_charge_e": 0.451, "B3LYP-D4_bond_length_Å": 0.976}, "ωB97M-V_most_negative_donor's_charge_e": -1.05, "ωB97M-V_levels_eV": {"highest filled": -10.23, "lowest empty": 0.71}, "ωB97M-V_dipole_D": 6.48, "ωB97M-V_SMD_solvation_energy_kJ_per_mol": -87.7, "B3LYP-D4_zero_point_energy_kJ_per_mol": 336.8, "symmetry_number": 1, "searched": {"relaxations by the learned potential": 528, "constitutions ranked by DFT": 3, "forms that DFT began to relax": 8}, "other_forms": [{"form": "C₂H₈O₇P₂", "spin": "singlet", "the_ligands'_movable_protons_are_on": {"phosphoryl O": 4, "alcohol O": 1}, "free_energy_above_it_with_no_outer_waters_kJ_per_mol": {"ωB97M-V": 6.8, "PBE0-D3(BJ)": 8.3, "r²SCAN-D4": 8.7, "LC-ωPBE-D3(BJ)": 6.3}}], "its_clusters_with_outer_waters": [{"hydrogen_bonds_given_to_the_outer_waters": 4, "hydrogen_bonds_taken_from_them": 5, "ωB97M-V_charge_on_them_e": 0.27, "ωB97M-V_chemical_potential_less_that_with_no_outer_waters_kJ_per_mol": -46.1}, {"hydrogen_bonds_given_to_the_outer_waters": 4, "hydrogen_bonds_taken_from_them": 6, "ωB97M-V_charge_on_them_e": 0.22, "ωB97M-V_chemical_potential_less_that_with_no_outer_waters_kJ_per_mol": -39.7}, {"hydrogen_bonds_given_to_the_outer_waters": 5, "hydrogen_bonds_taken_from_them": 7, "ωB97M-V_charge_on_them_e": 0.28, "ωB97M-V_chemical_potential_less_that_with_no_outer_waters_kJ_per_mol": -45.6}]}, {"species": "[Zr(C₂H₅O₇P₂)(OH)(H₂O)₄]", "spin": "singlet", "coordination_number": 8, "shape": "dodecahedral", "bonds_to_the_centre": [{"donor": "phosphoryl O of C₂H₅O₇P₂", "B3LYP-D4_lengths_Å": [2.138, 2.195, 2.279], "ωB97M-V_bond_orders": [0.54, 0.48, 0.41]}, {"donor": "OH", "B3LYP-D4_lengths_Å": [2.013], "ωB97M-V_bond_orders": [0.86]}, {"donor": "H₂O", "B3LYP-D4_lengths_Å": [2.306, 2.313, 2.321, 2.346], "ωB97M-V_bond_orders": [0.33, 0.33, 0.32, 0.32]}], "ωB97M-V_charges_e": {"Zr": 1.72, "C₂H₅O₇P₂": -1.97, "OH": -0.45, "H₂O, on average": 0.17}, "the_ligands'_movable_protons_are_on": {"alcohol O": 1, "phosphoryl O": 1}, "most_positive_proton": {"on": "O", "ωB97M-V_charge_e": 0.438, "B3LYP-D4_bond_length_Å": 0.972}, "ωB97M-V_levels_eV": {"highest filled": -9.632, "lowest empty": 0.539}, "ωB97M-V_dipole_D": 20.74, "ωB97M-V_SMD_solvation_energy_kJ_per_mol": -305.8, "B3LYP-D4_zero_point_energy_kJ_per_mol": 552.5, "symmetry_number": 0.5, "searched": {"relaxations by the learned potential": 924, "constitutions ranked by DFT": 94, "forms that DFT began to relax": 16}, "other_forms": [{"form": "[Zr(C₂H₆O₇P₂)(OH)₂(H₂O)₂]", "spin": "singlet", "shape": "octahedral", "donors": {"phosphoryl O of C₂H₆O₇P₂": 2, "OH": 2, "H₂O": 2}, "the_ligands'_movable_protons_are_on": {"phosphoryl O": 2, "alcohol O": 1}, "free_energy_above_it_with_no_outer_waters_kJ_per_mol": {"ωB97M-V": -8.3, "PBE0-D3(BJ)": -19.4, "r²SCAN-D4": -9.0, "LC-ωPBE-D3(BJ)": -16.4}}, {"form": "[Zr(C₂H₅O₇P₂)(OH)(H₂O)₃]", "spin": "singlet", "shape": "pentagonal bipyramidal", "donors": {"phosphoryl O of C₂H₅O₇P₂": 3, "OH": 1, "H₂O": 3}, "the_ligands'_movable_protons_are_on": {"phosphoryl O": 1, "alcohol O": 1}, "free_energy_above_it_with_no_outer_waters_kJ_per_mol": {"ωB97M-V": -3.3, "PBE0-D3(BJ)": -8.7, "r²SCAN-D4": -1.4, "LC-ωPBE-D3(BJ)": -8.7}}], "B3LYP-D4_harmonic_wavenumbers_cm⁻¹": "62 73 78 109 134 136 146 150 165 175 176 184 191 200 209 216 222 224 230 233 248 253 262 272 280 289 305 316 321 323 335 336 355 402 408 416 435 448 454 457 487 500 518 532 540 573 597 604 608 613 629 646 790 842 876 918 944 964 984 1010 1078 1115 1124 1174 1200 1319 1386 1431 1444 1560 1562 1567 1591 3041 3127 3146 3388 3718 3726 3735 3737 3740 3788 3815 3816 3817 3819", "B3LYP-D4_atoms_Å": "Zr 0.000 0.000 0.000; O 2.981 2.608 -1.362; P 2.334 1.308 -1.030; O 1.044 0.921 -1.804; O 1.838 1.117 0.439; C 3.478 -0.124 -1.358; C 4.930 0.180 -1.016; O 3.400 -0.445 -2.758; P 2.858 -1.590 -0.413; O 1.324 -1.577 -0.573; O 3.429 -2.864 -1.191; O 3.318 -1.663 1.008; H 5.291 1.010 -1.640; H 5.564 -0.701 -1.199; H 5.029 0.468 0.040; O -1.685 -0.909 0.622; O 0.807 -0.998 1.964; O -0.959 -0.863 -1.920; O -1.296 1.757 -0.743; O -0.490 1.355 1.819; H 2.472 -0.381 -3.040; H 3.287 -2.838 -2.155; H -1.868 -1.026 1.565; H 1.757 -1.253 1.869; H 0.755 -0.396 2.724; H -1.927 -0.799 -1.980; H -0.603 -0.453 -2.726; H -2.216 1.795 -0.433; H -1.325 1.870 -1.707; H -1.424 1.572 1.973; H -0.006 2.199 1.828", "forms_compared_with_outer_waters": {"about": "Each is from its own search, and as DFT left it. Their free energies are by ωB97M-V and the learned potential's vibrations, and are unsure by about 10 kJ/mol. ", "forms": [{"form": "[Zr(C₂H₅O₇P₂)(OH)(H₂O)₄]", "spin": "singlet", "shape": "dodecahedral", "donors": {"phosphoryl O of C₂H₅O₇P₂": 3, "OH": 1, "H₂O": 4}, "the_ligands'_movable_protons_are_on": {"alcohol O": 1, "phosphoryl O": 1}, "free_energy_kJ_per_mol": 0}, {"form": "[Zr(C₂H₆O₇P₂)(OH)₂(H₂O)₂]", "spin": "singlet", "shape": "octahedral", "donors": {"phosphoryl O of C₂H₆O₇P₂": 2, "OH": 2, "H₂O": 2}, "the_ligands'_movable_protons_are_on": {"phosphoryl O": 2, "alcohol O": 1}, "free_energy_kJ_per_mol": 6}]}, "its_clusters_with_outer_waters": [{"hydrogen_bonds_given_to_the_outer_waters": 6, "hydrogen_bonds_taken_from_them": 8, "ωB97M-V_charge_on_them_e": 0.04, "B3LYP-D4_bonds_to_the_centre_Å": {"phosphoryl O of C₂H₅O₇P₂": [2.131, 2.205, 2.289], "OH": [2.067], "H₂O": [2.222, 2.294, 2.318, 2.361]}, "ωB97M-V_chemical_potential_less_that_with_no_outer_waters_kJ_per_mol": -53.0}], "the_first_cluster's_B3LYP-D4_atoms_Å": "Zr 0.000 0.000 0.000; O 2.830 2.858 -1.202; P 2.299 1.490 -0.919; O 1.062 1.045 -1.738; O 1.768 1.211 0.520; C 3.572 0.186 -1.243; C 4.936 0.568 -0.674; O 3.719 0.047 -2.660; P 2.988 -1.421 -0.501; O 1.446 -1.439 -0.618; O 3.537 -2.565 -1.430; O 3.465 -1.595 0.911; H 5.303 1.472 -1.182; H 5.662 -0.244 -0.833; H 4.871 0.770 0.403; O -1.615 -1.098 0.677; O 0.886 -1.038 1.927; O -0.859 -0.840 -1.869; O -1.445 1.658 -0.651; O -0.552 1.213 1.897; H 2.847 0.015 -3.089; H 2.929 -2.799 -2.228; H -1.643 -1.288 1.627; H 1.833 -1.281 1.804; H 0.857 -0.431 2.684; H -1.825 -0.914 -2.082; H -0.349 -0.814 -2.720; H -2.385 1.409 -0.460; H -1.391 1.921 -1.606; H -1.479 1.112 2.168; H -0.419 2.187 1.738; O -3.492 -1.127 -2.370; H -3.829 -0.551 -1.646; H -3.830 -0.747 -3.194; O -3.746 0.364 -0.088; H -4.435 0.539 0.570; H -3.091 -0.253 0.337; O -0.710 2.406 -3.146; H -1.044 1.910 -3.909; H 0.048 1.871 -2.796; O -2.475 -3.322 -0.687; H -2.175 -2.546 -0.150; H -2.925 -2.900 -1.439; O 1.971 3.558 -3.773; H 1.003 3.534 -3.661; H 2.316 3.382 -2.867; O 1.901 -3.208 -3.310; H 1.479 -2.391 -3.670; H 1.205 -3.596 -2.730; O 1.986 1.119 -5.089; H 2.898 0.889 -5.320; H 2.046 1.980 -4.606; O 4.327 -0.089 3.093; H 3.742 0.699 3.099; H 4.048 -0.588 2.296; O 0.224 -3.934 -1.210; H -0.747 -3.797 -1.133; H 0.606 -3.098 -0.875; O -0.348 3.734 0.988; H -0.749 3.298 0.210; H 0.571 3.905 0.726; O 0.510 -0.961 -4.180; H -0.056 -1.215 -4.925; H 1.032 -0.177 -4.495; O 2.610 2.142 2.914; H 1.848 2.083 3.510; H 2.267 1.843 2.037"}], "run_times": ["a search by a learned potential (OrbMol-v2, with a cheap continuum), with single points by B3LYP-D4 in C-PCM water in PySCF, 2 runs (3 to 21 atoms): 18 to 189 s each on 8 vCPUs (AMD EPYC).", "relaxation of the likeliest forms by B3LYP-D4 in C-PCM water, in PySCF, 3 runs (18 to 19 atoms): 291 to 489 s each on 8 vCPUs (AMD EPYC, Intel Xeon).", "a search by a learned potential (OrbMol-v2, with a cheap continuum), with single points and forces by B3LYP-D4 in C-PCM water in PySCF (21 atoms): 198 s on 8 vCPUs (Intel Xeon).", "relaxation of the likeliest forms by B3LYP-D4 in C-PCM water, in PySCF (3 atoms): 17 s on 4 vCPUs (AMD EPYC).", "vibrations by B3LYP-D4 in C-PCM water, in PySCF, 2 runs (3 to 12 atoms): 5 to 289 s each on 4 vCPUs (AMD EPYC).", "def2-TZVPD single points in PySCF, in four functionals in SMD water, and in ωB97M-V also in C-PCM and a vacuum, 9 runs (3 to 19 atoms): 11 to 693 s each on 4 vCPUs (AMD EPYC).", "vibrations by B3LYP-D4 in C-PCM water, in PySCF, 4 runs (15 to 19 atoms): 212 to 510 s each on 16 vCPUs (AMD EPYC, Intel Xeon).", "a search for forms with more bound waters by a learned potential (OrbMol-v2, with a cheap continuum), with single points by B3LYP-D4 in C-PCM water in PySCF (21 atoms): 81 s on 8 vCPUs (Intel Xeon).", "a search of outer waters by a learned potential (OrbMol-v2, with a cheap continuum), 11 runs (51 to 67 atoms): 607 to 1,239 s each on 32 vCPUs (AMD EPYC, Intel Xeon).", "relaxation with outer waters by B3LYP-D4 in C-PCM water, in PySCF, 12 runs (51 to 55 atoms): 617 to 1,291 s each on 16 vCPUs (AMD EPYC, Intel Xeon).", "a search of outer waters by a learned potential (OrbMol-v2, with a cheap continuum), with a closed-shell stand-in for the centre, 5 runs (51 to 67 atoms): 748 to 2,369 s each on 32 vCPUs (AMD EPYC, Intel Xeon).", "vibrations with outer waters by B3LYP-D4 in C-PCM water, in PySCF, 20 runs (51 to 67 atoms): 1,407 to 4,626 s each on 32 vCPUs (AMD EPYC, Intel Xeon).", "def2-TZVPD single points in PySCF, in three functionals in SMD water, 3 runs (51 atoms): 867 to 1,027 s each on 16 vCPUs (AMD EPYC, Intel Xeon).", "a search by a learned potential (OrbMol-v2, with a cheap continuum), with single points by B3LYP-D4 in C-PCM water in PySCF, 2 runs (19 to 37 atoms): 160 to 906 s each on 16 vCPUs (AMD EPYC, Intel Xeon).", "a search by a learned potential (OrbMol-v2, with a cheap continuum), with single points and forces by B3LYP-D4 in C-PCM water in PySCF, 3 runs (19 to 37 atoms): 192 to 1,273 s each on 16 vCPUs (AMD EPYC, Intel Xeon).", "def2-TZVPD single points in PySCF, in three functionals in SMD water, 7 runs (55 to 64 atoms): 689 to 1,662 s each on 32 vCPUs (AMD EPYC, Intel Xeon).", "relaxation of the likeliest forms by B3LYP-D4 in C-PCM water, in PySCF, 3 runs (31 atoms): 329 to 1,631 s each on 16 vCPUs (AMD EPYC).", "def2-TZVPD single points in PySCF, in four functionals in SMD water, and in ωB97M-V also in C-PCM and a vacuum, 8 runs (28 to 31 atoms): 902 to 1,470 s each on 8 vCPUs (AMD EPYC, Intel Xeon).", "vibrations by B3LYP-D4 in C-PCM water, in PySCF, 3 runs (28 to 31 atoms): 681 to 1,198 s each on 32 vCPUs (AMD EPYC).", "relaxation with outer waters by B3LYP-D4 in C-PCM water, in PySCF, 4 runs (64 to 67 atoms): 1,467 to 2,511 s each on 32 vCPUs (AMD EPYC).", "def2-TZVPD single points in PySCF, in three functionals in SMD water (67 atoms): 974 s on 60 vCPUs (Intel Xeon)."]}